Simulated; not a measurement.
{"fragment": "Al(N(CH3)2)F", "formula": "AlC2H6NF", "face": "RuAl(100)", "about": "Part of a network of reactions for the thermal atomic layer deposition of RuAl on itself. The slab was cut from the crystal at rev-vdW-DF2's lattice (a = 2.993 Å), and is 8.8 Å thick, with its lowest 57% of atoms held and Al outermost. In rev-vdW-DF2 it had the lowest surface energy of 8 endings of 5 low-index faces that aren't polar, each in its smallest cell, at chemical potentials midway between those of the film's equilibria with its two neighbouring solids. In rev-vdW-DF2's tests of this slab with Cl, CO and an adatom, a finer k-mesh than the energies' moved an energy of adsorption by up to 0.02 eV (0.9%), a wider cell (where the site was the same) by 0.02 eV (0.9%), and more held layers by 0.02 eV (1.2%), where the percentages are of those energies' mean size.", "method": "Plane-wave PAW DFT. rev-vdW-DF2 made the structures and vibrations, from starts that learned potentials proposed, and r²SCAN+rVV10, optB88-vdW and RPBE are single points on those structures. optB88-vdW is close kin to rev-vdW-DF2, so their agreement shows little, and RPBE has no dispersion, so it binds large fragments too weakly. A star marks what is adsorbed. Each fragment is alone in its cell on a clean face, where a film that grows is crowded and rough. Energies are electronic, with no zero-point energy unless they say so. The slab is Al48Ru36, with its lowest 48 atoms held, in a cell of 1.07 nm² by 25 Å, with a dipole correction. Its k-mesh is 2×2 shifted for structures and 3×3 for energies, which are extrapolated from a Gaussian smearing of 0.2 eV. Each energy had a search for lower electronic states. rev-vdW-DF2's also tested for a magnet, and the other methods have spin only where it found one. Free molecules and solids were relaxed in rev-vdW-DF2 too, in cells and meshes of their own, and each method has one cutoff for them and the slab. Atoms count as bonded within 1.22 times the sum of their covalent radii plus 0.1 Å, and hollows of different stacking aren't told apart. Wavenumbers are with the slab held still, so by the reduced mass the stretch of a bond to one of its atoms is too low, by up to about half where that atom is much the lighter.", "search": "The learned potential PET-MAD relaxed 112 starts, which were made by docking it at random sites. It then tried 96 changes to the lowest. Another learned potential relaxed 144 more starts. DFT relaxed 5 of the proposed structures.", "known_errors": ["Against 9 binding energies of H, O and small molecules on Ru, Rh and Ir, derived from measurements, the mean absolute error was 0.33 eV (29% of the mean size) in rev-vdW-DF2, 0.49 (43%) in r²SCAN+rVV10, 0.33 (29%) in optB88-vdW and 0.29 (25%) in RPBE. In rev-vdW-DF2, all of them were too strong. RPBE's error is mostly that of NH₃ and two alkanes, which it binds too weakly or not at all. In rev-vdW-DF2, 7 differences between them of over 0.2 eV (0.61 on average) were 25% off, and 100% had the right sign. So rev-vdW-DF2 missed our pass mark (0.2 eV and 25%, with differences under 50% off and 85% right in sign). Trends between faces are barely tested. No measured case had a halogen, a precursor or a large ligand, or was on Mo or a compound.", "In all 26 whole reactions that were checked against tabulated enthalpies (of metal halides, carbonyls and RuO₄), all four methods put the way from the gaseous precursor to the film too far uphill, by a mean 1.6 to 1.9 eV a molecule (47% to 57% of the mean size). Their spread doesn't show this error, and how it's shared among the steps is unknown.", "A random 75 early fragments were searched again, about three times as hard and from another seed. In rev-vdW-DF2 that found a state over 0.1 eV lower (3% of a mean formation energy) in 6 of them, by at most 0.8 eV. The larger ones among them had had about 50 to 65 starts on PET-MAD, where later ones have 112."], "first_starts_that_became_something_else_on_PET-MAD": {"Al(N(CH3)2)* + F*": 1}, "formation_energy_eV": {"reaction": "Al(solid) + 2 CH4(g) + NH3(g) + HF(g) → Al(N(CH3)2)F* + 3 H2(g)", "rev-vdW-DF2": -1.22, "r²SCAN+rVV10": -0.97, "optB88-vdW": -1.52, "RPBE": 0.19, "range": "1.71 eV, 175% of their mean size (0.55 eV without RPBE)", "signs": "differ, but only by RPBE's"}, "in_rev-vdW-DF2": {"bonded": "Al to 4 Al and 1 Ru; N to 1 Al; F to 1 Al", "bonds_to_the_slab_Å": {"Al1–Al(s)": [2.7, 2.82, 2.88, 2.92], "Al1–Ru(s)": [3.08], "N6–Al(s)": [2.02], "F11–Al(s)": [1.85]}, "own_bonds_Å": {"Al1–N6": 2.02, "C2–N6": 1.48, "N6–C7": 1.48, "Al1–F11": 1.89}, "bader_charge_e": -1.05, "bader_charges_e": {"Al1": 0.86, "C2": 0.3, "N6": -1.49, "C7": 0.29, "F11": -0.98}, "work_function_eV": {"clean": 3.36, "with_it": 3.5}, "d_band_centre_of_the_bonded_atoms_when_clean_eV": -1.24, "largest_move_of_a_slab_atom_Å": 0.21, "poses_and_their_eV_above_it_on_the_structures_mesh": [["Al to 4 Al and 1 Ru; N to 1 Al; F to 1 Al", 0.0], ["Al to 4 Al and 1 Ru; N to 1 Al", 0.17], ["Al to 4 Al and 1 Ru; N to 1 Al; F to 1 Al", 0.31]], "structure_Å": "Al1 0.00 0.00 1.92; C2 1.50 -2.37 2.94; H3 1.59 -3.48 2.96; H4 2.40 -1.96 2.46; H5 1.46 -2.02 3.98; N6 0.29 -1.98 2.20; C7 -0.87 -2.60 2.88; H8 -0.82 -3.71 2.81; H9 -1.81 -2.28 2.42; H10 -0.88 -2.32 3.95; F11 1.87 0.29 1.93; Ru(s) 0.00 -0.17 -1.15; Al(s) -0.50 1.94 0.12; Al(s) -2.15 -0.52 0.01; Al(s) 0.39 -2.28 0.20; Al(s) 2.14 0.28 0.10"}, "run_times": ["a search for a fragment's poses with the learned potential PET-MAD (95 atoms): 521 s on 16 vCPUs (AMD EPYC).", "relaxations with a learned potential, and not DFT (95 atoms): 18 s on one shared H100.", "rev-vdW-DF2 relaxation of a slab, 6 runs (84 to 95 atoms): 28 to 359 s each on 16 vCPUs (AMD EPYC, Intel Xeon).", "rev-vdW-DF2 single point on a slab, with a search for lower electronic states, 3 runs (84 to 95 atoms): 19 to 715 s each on 16 vCPUs (AMD EPYC, Intel Xeon).", "r²SCAN+rVV10 single point on a slab, with a search for lower electronic states, 2 runs (84 to 95 atoms): 89 to 178 s each on 16 vCPUs (AMD EPYC, Intel Xeon).", "optB88-vdW single point on a slab, with a search for lower electronic states, 2 runs (84 to 95 atoms): 35 to 42 s each on 16 vCPUs (AMD EPYC).", "RPBE single point on a slab, with a search for lower electronic states, 2 runs (84 to 95 atoms): 21 to 67 s each on 16 vCPUs (AMD EPYC, Intel Xeon).", "rev-vdW-DF2 force constants of an adsorbate by finite differences in the DFT code, 2 runs (95 atoms): 317 to 1,675 s each on 16 vCPUs (AMD EPYC, Intel Xeon)."]}